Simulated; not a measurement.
{"formula": "NaIn2TiBr6", "space_group": "P-1", "property": "refractive index and optical absorption", "method": {"name": "r²SCAN+U+rVV10 by independent particles, moved to HSE06's gap, without excitons, local fields, phonons or spin–orbit coupling", "program": "dft", "known_error": "We have no test on magnets, and in our tests on 54 other crystals with direct gaps over 1.2 eV, it missed the refractive index measured below the gap by 3% on average."}, "notes": ["In a magnet one shift for all transitions is crude, and those within an ion's own shell, which colour many such crystals, are missing.", "Spin–orbit coupling, which is left out, may change the gap and this spectrum.", "HSE06 can hold up moments and open a false gap in a compound that is really a metal, as many with one d electron or a mixed valence are.", "The onsets share the error of HSE06's gap. In our tests on 44 magnetic insulators of 3d metals, HSE06 missed the measured gap, mostly an edge of absorption, by 0.7 eV on average, and was usually too wide.", "The remaining notes are on the crystal's structure and ground state.", "In our tests on five chlorides and bromides, the gap in r²SCAN with a U was up to 1.5 eV too narrow.", "r²SCAN+U+rVV10 can choose the wrong magnetic order, or give one to a crystal that really has none.", "A U can give moments to a compound with one d electron that really has none, as it does the metal SrVO₃, and VO₂, whose ions really pair.", "With a U, an order of the d orbitals can distort a crystal far more than it really does."], "caution": "The crystal's structure or ground state is in some doubt; see the notes after the results.", "structure": {"cell": {"a": 7.372, "b": 7.431, "c": 7.481, "alpha": 91.58, "beta": 116.88, "gamma": 119.38}, "sites": [["Na", "1a", 0, 0, 0], ["In", "2i", 0.4796, 0.2514, 0.7197], ["Ti", "1g", 0, 0.5, 0.5], ["Br", "2i", 0.0194, 0.8061, 0.3289], ["Br", "2i", 0.0658, 0.7118, 0.8198], ["Br", "2i", 0.4775, 0.6911, 0.6892]], "relaxed_in": "r²SCAN+U+rVV10 (U = 1.4 eV on Ti)", "starting_structure": "a calculated one from the Alexandria database"}, "values": {"refractive_index_at_long_wavelengths": 2.1, "electronic_permittivity": 4.39, "refractive_index_at_589_nm": 2.22, "refractive_index_at_589_nm_by_polarisation": {"at 33° from b": 2.18, "at 18° from a": 2.2, "at 24° from c": 2.27}, "birefringence_at_long_wavelengths": 0.057, "birefringence_at_589_nm": 0.097, "abbe_number": null, "onset_of_direct_absorption_at_1_per_μm_eV": 2.42, "onset_above_band_gap_eV": 0.16, "onset_of_direct_absorption_at_10_per_μm_eV": 3.94, "direct_absorption_at_589_nm_per_μm": 0, "efficiency_of_an_ideal_solar_cell_0.5_μm_thick_by_direct_absorption_percent": 9.9}, "ground_state": {"method": "r²SCAN+U+rVV10", "program": "dft", "energy_above_hull_meV_per_atom": 23, "magnetic_order": "antiferromagnetic"}, "notes_on_the_results": {"notes": ["Every transition is moved up by 0.81 eV, which makes the least direct gap 2.42 eV, as in HSE06. The band gap in HSE06 is 2.26 eV, and without phonons nothing is absorbed between the two.", "The transition across r²SCAN+U+rVV10's least direct gap is weak: its Kane energy 2|p|²/m is 0.04 eV, as a mean over polarisations. The first transition at that point whose mean Kane energy is 1 eV or more lies 2.21 eV higher.", "Some polarisation reaches 1 per μm at 2.42 eV, and at 2.87 eV all of them do, a spread of 0.45 eV. The first polarisation lies at 38° from c and the last at 10° from b, 83° apart. In between, the strongest absorption falls back to 0.43 per μm, at 2.72 eV.", "Up to 9 eV, the mean ε₂, smoothed by 0.1 eV, has a peak of 6.9 at 5.9 eV.", "The mean index rises by 0.0680 from 656 to 486 nm, for an Abbe number of 17.9, which doesn't count, since the crystal absorbs at or near those wavelengths.", "Sunlight (AM1.5G) offers 9.5 mA/cm² above the band gap of 2.26 eV, of which a film 500 nm thick on a mirror, with no reflection at its front, absorbs 5.5 by direct transitions. With only the radiative loss of a perfect absorber with that gap, a film's efficiency would be 9.9%.", "The remaining notes are on the crystal's structure and ground state.", "The crystal's relaxation began in space group R3 with 10 atoms in the primitive cell, and didn't keep that symmetry.", "The spins lie 7.4 Å or more apart and hardly couple, so they would be paramagnetic at all but the lowest temperatures."]}, "run_times": {"this_property": ["HSE06 single point with band energies (20 atoms, 18 k-points, bands at 8 k-points, spin-polarised): 57 s on 32 vCPUs (Intel Xeon).", "r²SCAN+U+rVV10 single point with independent-particle optics (20 atoms, 72 k-points, 205 bands, k·p interpolation between the k-points, spin-polarised): 4.2 min on 16 vCPUs (Intel Xeon).", "r²SCAN+U+rVV10 single point with independent-particle optics (20 atoms, 72 k-points, 1 k-point for the optics, 48 empty bands, spin-polarised): 51 s on 16 vCPUs (AMD EPYC).", "Together these used 1.9 vCPU-hours."]}}